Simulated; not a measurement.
{"formula": "TlCuPuBr6", "space_group": "C2/c", "property": "magnetic ground state among collinear orders", "method": {"name": "r²SCAN+U+rVV10 (U = 3 eV on Cu)", "program": "dft", "known_error": "It can choose the wrong order, or give one to a crystal that really has none, and on three antiferromagnets of divalent Cu in our tests, r²SCAN with a U made the strongest coupling 1.3 to 1.9 times the measured one."}, "notes": ["The moments are spins alone, and a site's is that within a sphere whose radius is about 0.4 of its atom's shortest bond.", "A label such as Br2 counts that element's sites, in the structure's order.", "The values with spin–orbit coupling rest on a further run, with no atom moved and the spins started along c. All the others leave it out. A small change in an actinide's spin doesn't show that the coupling matters little.", "A partly filled 5f shell has several states in r²SCAN, and a calculation can end in one that is up to 0.1 eV per atom above the lowest, with another gap and another ranking of the magnetic orders. An order of the 5f electrons can distort a crystal far more here than it really does: in our tests it strained a cubic one by 3.5%.", "The moments on plutonium are the spins alone, without the orbital moment, which opposes the spin and is usually as large or larger. The real moments on plutonium, and their order, may be quite different, or they may vanish. With five 5f electrons plutonium's real moment is about 1 μB at most, and with six it is zero, so a larger spin here doesn't mean a larger real moment.", "r²SCAN puts the filled 5f levels of plutonium too high and the empty ones too low, so the real gap may be much wider than r²SCAN's, as it was by 1.5 to 2 eV in our tests of three dioxides."], "caution": "Some of these results are doubtful; see the notes after them.", "structure": {"cell": {"a": 6.818, "b": 12.408, "c": 13.957, "beta": 91.95}, "sites": [["Tl", "4a", 0, 0, 0], ["Cu", "4e", 0, 0.3293, 0.25], ["Pu", "4e", 0, 0.666, 0.25], ["Br", "8f", 0.1373, 0.4966, 0.1407], ["Br", "8f", 0.1717, 0.1932, 0.1285], ["Br", "8f", 0.1912, 0.1787, 0.6419]], "relaxed_in": "r²SCAN+U+rVV10 (U = 3 eV on Cu)", "starting_structure": "a calculated one from the Alexandria database"}, "values": {"magnetic_order": "antiferromagnetic", "kind_of_order_is_decided_in_this_method": true, "net_moment_μB_per_formula_unit": 0.0, "site_moments_μB": {"Cu": [0.13, -0.13], "Pu": [4.25, -4.25], "Br2": [0.04, -0.04], "Br3": [0.05, -0.05], "Br1": [0.04, -0.04]}, "with_spin_orbit": {"sizes_of_spin_moments_μB": {"Pu": 4.01}}, "without_it_on_the_same_k_points": {"sizes_of_spin_moments_μB": {"Pu": 4.25}}, "list_of_orders_from_another_structure_or_filling": [{"order": "spins opposed in 2/3 of the Pu–Pu pairs at 7.06 Å and 1/3 at 7.97 Å", "energy_meV_per_magnetic_atom": -73}, {"order": "spins opposed in 2/3 of the Pu–Pu pairs at 7.06 Å and half at 7.97 Å", "energy_meV_per_magnetic_atom": -72}, {"order": "spins opposed in 2/3 of the Pu–Pu pairs at 7.06 Å and 2/3 at 7.97 Å", "energy_meV_per_magnetic_atom": -71}, {"order": "the ground state's order (spins opposed in none of the Pu–Pu pairs at 7.06 Å and all at 7.97 Å)", "energy_meV_per_magnetic_atom": -3.0}, {"order": "parallel spins", "energy_meV_per_magnetic_atom": 0}]}, "ground_state": {"method": "r²SCAN+U+rVV10", "program": "dft", "energy_above_hull_meV_per_atom": 66}, "notes_on_the_results": {"notes": ["A run with spin–orbit coupling can settle in several states, so it was started both afresh and from the saved density of a run without the coupling. The start from the density gives the values with the coupling, since it ended 39 meV per Pu atom below the fresh start, which had a gap of 0.18 eV. These starts can't rule out a still lower state. Each run that read the density was on the DFT code, and its time includes a repeat of the run that saved it.", "By their coarse meshes of k-points, the list's energies can be several meV off.", "The crystal's relaxation began in space group P-31c with 18 atoms in the primitive cell, and didn't keep that symmetry.", "Spins are parallel out to 7.08 Å, and opposed in all of the Pu–Pu pairs at 7.94 Å and in all at 8.10 Å. The spins form alternating (001) layers, 7.0 Å apart. With its spins parallel, the net moment is 4.00 μB per formula unit, which counts the spin outside the spheres too.", "This is the lowest state found from six collinear starts. The list's distances and energies, per Pu, are from rougher runs with fewer k-points, on the structure to which parallel spins first relaxed. With the two compared states relaxed and with the full k-points, this state lies 1.0 meV per Pu below parallel spins. The order that is lowest in the list ends 5.2 meV per Pu above this one. The list leaves out further states, from −1.5 up.", "Parallel spins gain 108 meV per Pu by a distortion that changes the crystal's symmetry, to which an opposed order led, and the comparison allows for that. Much of that gain may come from another filling of the f orbitals, and not from the atoms' moves.", "The list is from before parallel spins gained 108 meV per Pu, so its differences hold much of that gain, and aren't couplings of the spins."]}}